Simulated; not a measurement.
{"material": "amorphous Hf₉₅Ta₅ oxide", "family": "amorphous high-κ oxides", "design": {"base": "Hf", "second": "Ta", "second_percent": 5, "third": null, "third_percent": 0, "fourth": null, "fourth_percent": 0, "nitrogen": 0}, "nominal_atomic_percent": {"Hf": 31.4, "O": 66.94, "Ta": 1.65}, "method": "One cell of this glass, which learned potentials quenched from the melt and DFT then relaxed. One cell's values scatter about the glass's. Springs kept the hot anions from pairing. So fast a quench leaves more disorder than a real glass has, and the composition may really crystallise or unmix. VASP then calculated the cells in r²SCAN+rVV10 at one k-point, without spin. A cell counts as relaxed if no force is over 0.15 eV/Å. A learned potential proposes how the ions follow a strain or a field, and directions in which it slides are pinned. That can leave one cell's modulus a fifth too high. The moduli are Voigt's averages, an upper bound. Neighbours are counted within 1.32 times the cation's usual distance to its three nearest anions, and their means are over the cations. The mean bond length averages each kind of bond's median. The formation energy is from the elements' crystals and molecules, whose runs had their own cutoff and k-meshes, with no correction. The electrons' responses are plain r²SCAN's. The spectrum is of independent electrons on a finer mesh, with the empty bands raised by HSE06's shift. Tauc's line is fitted where α is 30,000 to 200,000 per cm, and no gap is given where it ends well below the cells' lowest transitions. The index is at 633 nm, from ε∞ in a finite field, with that spectrum's dispersion.", "check_against_measurements": {"summary": "Against measurements on dense films and bulk glasses of oxides and oxynitrides, this method's mean error, and its root-mean-square error in a change, were: density 1% low and 5% (45 cases); Young's modulus 18% low and 21% (29 cases); index 1% high and 3% (34 cases); dielectric constant κ 3% low and 37% (76 cases); Tauc gap 13% low and 23% (31 cases, and 1 with no value). Over amorphous materials of all sorts, they were 1% high and 2% for 50 bond lengths, and 1% high and 13% for 53 coordination numbers. No formation energy or thermal conductivity was compared.", "properties": {"density": {"bar": "met", "least_change_taken_as_resolved": "12%"}, "Young's modulus": {"bar": "missed, with an error in a change of 21% (23% among films), against a bar of 11% and 64% for predicting no change", "least_change_taken_as_resolved": "26%"}, "refractive index": {"bar": "missed, with an error in a change of 4.1% among films, against a bar of 3.5% and 19% for predicting no change", "least_change_taken_as_resolved": "7%"}, "dielectric constant κ": {"bar": "missed, with an error in a change of 37% (45% among films), against a bar of 15% and 90% for predicting no change", "least_change_taken_as_resolved": "57%"}, "Tauc gap": {"bar": "missed, with an error in a change of 23%, against a bar of 9% and 39% for predicting no change", "least_change_taken_as_resolved": "26%"}, "mean bond length": {"bar": "missed, with an error in a change of 2.7% among films, against a bar of 2% and 22% for predicting no change", "least_change_taken_as_resolved": "4%"}, "mean coordination number": {"bar": "missed, with an error in a change of 13% (15% among films), against a bar of 10% and 69% for predicting no change", "least_change_taken_as_resolved": "17%"}}}, "atoms_in_the_cell": {"Hf": 31, "O": 67, "Ta": 2}, "density_g_per_cm3": 9.465, "youngs_modulus_gpa": 128.467, "mean_coordination": 6.394, "mean_bond_length_angstrom": 2.097, "formation_energy_ev_per_atom": -3.678, "static_dielectric_constant": 20.986, "refractive_index": 2.104, "tauc_gap_ev": 5.318, "bulk_modulus_gpa": 122.987, "shear_modulus_gpa": 48.445, "electronic_dielectric_constant": 4.298, "hse06_gap_between_levels_at_gamma_ev": 5.324, "failures": [], "structure_from_the_learned_potential": {"cubic_cell_side_angstrom": 10.726, "positions_angstrom": {"Hf": [[1.256, 10.341, 3.506], [5.791, 6.497, 7.498], [8.464, 8.761, 2.656], [0.039, 4.699, 2.248], [9.888, 1.316, 1.355], [2.459, 7.523, 2.056], [10.025, 1.234, 8.918], [2.114, 10.124, 0.119], [6.917, 3.053, 8.65], [5.233, 10.536, 8.448], [9.884, 3.708, 5.898], [7.373, 4.156, 1.679], [3.111, 7.912, 8.608], [7.514, 5.953, 4.41], [4.353, 2.403, 6.206], [9.754, 4.212, 9.883], [3.692, 2.554, 1.038], [8.989, 7.115, 7.344], [4.352, 0.392, 3.228], [0.325, 7.167, 9.818], [0.245, 7.289, 4.673], [1.054, 9.889, 7.191], [6.902, 0.309, 0.481], [2.325, 2.477, 8.762], [6.27, 9.291, 5.648], [9.282, 10.304, 5.593], [2.149, 5.06, 6.803], [7.328, 2.059, 4.629], [2.015, 2.676, 3.754], [7.672, 8.007, 10.349], [3.609, 7.655, 5.256]], "O": [[10.103, 9.396, 3.8], [6.764, 7.85, 3.446], [6.429, 6.47, 0.56], [6.81, 9.764, 9.648], [8.04, 3.961, 4.906], [9.668, 10.568, 7.597], [0.093, 5.53, 0.33], [3.784, 1.158, 7.638], [8.54, 1.345, 10.346], [5.254, 0.93, 1.421], [6.73, 8.998, 1.293], [10.114, 5.77, 5.962], [0.565, 0.031, 5.455], [5.76, 4.703, 8.753], [0.858, 6.45, 2.81], [5.699, 7.157, 5.513], [2.707, 0.403, 1.96], [6.005, 1.496, 9.505], [10.581, 8.344, 6.419], [2.692, 8.85, 6.787], [3.772, 6.412, 6.988], [4.014, 6.908, 3.432], [5.206, 8.632, 7.505], [1.2, 0.934, 8.132], [1.809, 3.524, 1.911], [0.474, 2.87, 9.625], [1.623, 6.412, 8.402], [8.516, 10.69, 1.792], [1.217, 9.19, 1.728], [7.787, 4.097, 10.317], [0.337, 1.358, 2.959], [9.426, 8.187, 9.178], [0.261, 0.399, 10.679], [1.992, 8.498, 4.081], [9.101, 1.683, 5.545], [8.808, 5.167, 2.663], [8.078, 8.689, 6.295], [1.95, 6.326, 5.291], [7.492, 2.422, 2.659], [6.221, 2.935, 6.711], [2.968, 3.63, 5.251], [5.386, 1.504, 4.64], [0.81, 3.563, 7.078], [2.72, 0.848, 4.464], [3.467, 3.715, 7.645], [5.439, 3.736, 0.782], [6.235, 5.358, 2.943], [9.663, 3.301, 1.152], [9.128, 7.856, 1.046], [2.168, 7.651, 0.018], [7.57, 10.506, 4.407], [3.904, 2.538, 2.971], [2.888, 1.354, 10.333], [4.582, 9.492, 4.514], [3.245, 3.994, 10.222], [3.947, 6.144, 1.182], [3.722, 9.649, 9.581], [9.033, 7.23, 4.065], [9.845, 5.759, 8.679], [7.538, 5.88, 6.519], [4.604, 6.812, 9.363], [6.281, 0.167, 6.814], [8.949, 2.96, 8.124], [4.173, 8.747, 1.764], [0.258, 3.79, 4.19], [1.228, 9.043, 9.069], [7.303, 7.082, 8.644]], "Ta": [[4.696, 5.21, 10.43], [5.46, 7.343, 2.091]]}}, "structure_relaxed_by_dft": {"cubic_cell_side_angstrom": 10.692, "positions_angstrom": {"Hf": [[1.255, 10.316, 3.487], [5.783, 6.438, 7.466], [8.443, 8.721, 2.65], [0.022, 4.693, 2.258], [9.808, 1.334, 1.37], [2.458, 7.491, 2.041], [9.999, 1.218, 8.91], [2.1, 10.111, 0.101], [6.907, 3.026, 8.622], [5.22, 10.5, 8.387], [9.832, 3.693, 5.919], [7.351, 4.124, 1.668], [3.1, 7.867, 8.593], [7.477, 5.924, 4.385], [4.323, 2.425, 6.167], [9.726, 4.204, 9.857], [3.664, 2.549, 1.042], [8.979, 7.094, 7.31], [4.334, 0.4, 3.229], [0.31, 7.157, 9.812], [0.26, 7.283, 4.65], [1.061, 9.859, 7.179], [6.859, 0.308, 0.477], [2.312, 2.486, 8.725], [6.267, 9.241, 5.62], [9.264, 10.268, 5.582], [2.112, 5.064, 6.773], [7.308, 2.035, 4.636], [1.994, 2.681, 3.744], [7.649, 7.979, 10.3], [3.608, 7.633, 5.244]], "O": [[10.085, 9.35, 3.782], [6.745, 7.818, 3.446], [6.413, 6.429, 0.544], [6.768, 9.723, 9.61], [8.019, 3.934, 4.886], [9.642, 10.533, 7.576], [0.09, 5.513, 0.345], [3.774, 1.165, 7.595], [8.484, 1.376, 10.31], [5.225, 0.919, 1.425], [6.7, 8.945, 1.292], [10.153, 5.75, 5.979], [0.58, 0.033, 5.44], [5.739, 4.668, 8.717], [0.84, 6.443, 2.802], [5.693, 7.095, 5.488], [2.676, 0.426, 1.971], [5.966, 1.483, 9.476], [10.553, 8.33, 6.399], [2.687, 8.813, 6.772], [3.757, 6.382, 6.969], [4.005, 6.89, 3.413], [5.201, 8.602, 7.434], [1.206, 0.911, 8.148], [1.774, 3.519, 1.898], [0.471, 2.859, 9.615], [1.601, 6.396, 8.371], [8.476, 10.626, 1.765], [1.223, 9.159, 1.703], [7.752, 4.09, 10.27], [0.304, 1.356, 2.955], [9.389, 8.184, 9.143], [0.233, 0.406, 10.673], [2.003, 8.484, 4.058], [9.085, 1.673, 5.545], [8.754, 5.16, 2.678], [8.066, 8.654, 6.272], [1.965, 6.32, 5.25], [7.497, 2.378, 2.642], [6.202, 2.931, 6.683], [2.949, 3.657, 5.221], [5.368, 1.506, 4.62], [0.822, 3.512, 7.077], [2.709, 0.863, 4.467], [3.45, 3.726, 7.613], [5.426, 3.707, 0.787], [6.198, 5.329, 2.919], [9.593, 3.32, 1.156], [9.104, 7.802, 1.04], [2.18, 7.604, 0.001], [7.558, 10.461, 4.374], [3.882, 2.545, 2.973], [2.875, 1.347, 10.302], [4.573, 9.462, 4.501], [3.235, 3.981, 10.185], [3.937, 6.127, 1.172], [3.705, 9.622, 9.525], [9.005, 7.201, 4.083], [9.815, 5.759, 8.667], [7.551, 5.829, 6.497], [4.618, 6.793, 9.324], [6.315, 0.179, 6.777], [8.926, 2.961, 8.08], [4.148, 8.735, 1.74], [0.239, 3.787, 4.192], [1.21, 9.016, 9.06], [7.277, 7.066, 8.596]], "Ta": [[4.704, 5.186, 10.39], [5.442, 7.326, 2.073]]}}, "run_times": ["melt and quench on the learned potential PET-MAD-S 1.6 (with VASP's single points, to correct its pressure), 5 runs (100 atoms): 3,128 to 9,384 s each on 4 vCPUs (AMD EPYC, Intel Xeon).", "r²SCAN+rVV10 relaxation in VASP, 6 runs (99 to 100 atoms): 277 to 824 s each on 16 vCPUs (AMD EPYC, Intel Xeon).", "r²SCAN response to a field in VASP, 4 runs (99 to 100 atoms): 879 to 1,880 s each on 16 vCPUs (AMD EPYC, Intel Xeon).", "r²SCAN+rVV10 force constants in VASP, 4 runs (99 to 100 atoms): 550 to 951 s each on 16 vCPUs (AMD EPYC).", "r²SCAN+rVV10 elastic constants in VASP, 6 runs (99 to 100 atoms): 887 to 1,544 s each on 16 vCPUs (AMD EPYC, Intel Xeon).", "HSE06 levels in VASP, 4 runs (99 to 100 atoms): 216 to 419 s each on 16 vCPUs (AMD EPYC, Intel Xeon).", "r²SCAN optical spectrum in VASP, 4 runs (99 to 100 atoms): 643 to 817 s each on 16 vCPUs (AMD EPYC, Intel Xeon).", "melt and quench on the learned potential PET-MAD-S 1.6 (99 atoms): 3,423 s on 4 vCPUs (Intel Xeon)."]}